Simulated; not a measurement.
{"formula": "NaHg2MnCl8", "space_group": "P-1", "property": "refractive index and optical absorption", "method": {"name": "r²SCAN+U+rVV10 by independent particles, moved to HSE06's gap, without excitons, local fields, phonons or spin–orbit coupling", "program": "dft", "known_error": "We have no test on magnets, and in our tests on 54 other crystals with direct gaps over 1.2 eV, it missed the refractive index measured below the gap by 3% on average."}, "notes": ["The onsets share the error of HSE06's gap. In our tests on 44 magnetic insulators of 3d metals, HSE06 missed the measured gap, mostly an edge of absorption, by 0.7 eV on average, and was usually too wide.", "Coordinates of k are in the reciprocal axes of the conventional cell.", "The remaining notes are on the crystal's structure and ground state.", "In our tests on five chlorides and bromides, the gap in r²SCAN with a U was up to 1.5 eV too narrow.", "r²SCAN+U+rVV10 can choose the wrong magnetic order, or give one to a crystal that really has none."], "caution": "Some of these results are doubtful; see the notes after them.", "values": {"refractive_index_at_long_wavelengths": 1.97, "electronic_permittivity": 3.89, "refractive_index_at_589_nm": 2.14, "refractive_index_at_589_nm_by_polarisation": {"at 42° from b": 1.98, "at 31° from c": 2.18, "at 28° from a": 2.25}, "birefringence_at_long_wavelengths": 0.209, "birefringence_at_589_nm": 0.272, "abbe_number": null, "onset_of_direct_absorption_at_1_per_μm_eV": 2.15, "onset_above_band_gap_eV": 0.24, "onset_of_direct_absorption_at_10_per_μm_eV": 3.06, "direct_absorption_at_589_nm_per_μm": 0, "efficiency_of_an_ideal_solar_cell_0.5_μm_thick_by_direct_absorption_percent": 14.3}, "structure": {"cell": {"a": 6.371, "b": 6.213, "c": 7.938, "alpha": 105.96, "beta": 91.69, "gamma": 102.51}, "sites": [["Na", "1a", 0, 0, 0], ["Hg", "2i", 0.4751, 0.7531, 0.2061], ["Mn", "1b", 0, 0, 0.5], ["Cl", "2i", 0.0755, 0.7219, 0.2087], ["Cl", "2i", 0.1408, 0.811, 0.6654], ["Cl", "2i", 0.3451, 0.2446, 0.5117], ["Cl", "2i", 0.4147, 0.2586, 0.089]], "relaxed_in": "r²SCAN+U+rVV10 (U = 1.7 eV on Mn)", "starting_structure": "a calculated one from the Alexandria database"}, "ground_state": {"method": "r²SCAN+U+rVV10", "program": "dft", "energy_above_hull_meV_per_atom": 27, "magnetic_order": "ferromagnetic", "kind_of_order_is_decided_in_this_method": false}, "notes_on_the_results": {"notes": ["Every transition is moved up by 1.07 eV, which makes the least direct gap 2.14 eV, as in HSE06. The band gap in HSE06 is 1.91 eV, and without phonons nothing is absorbed between the two.", "The transition across r²SCAN+U+rVV10's least direct gap, at a point near k = (−0.18, 0.39, 0.1), is weak: its Kane energy 2|p|²/m is 0.03 eV, as a mean over polarisations. The first transition at that point whose mean Kane energy is 1 eV or more lies 2.54 eV higher.", "Some polarisation reaches 1 per μm at 2.14 eV, and at 2.72 eV all of them do, a spread of 0.58 eV. The first polarisation lies at 46° from a and the last at 53° from b, 66° apart. In between, the strongest absorption falls back to 1.0 per μm, at 2.52 eV.", "Up to 9 eV, the mean ε₂, smoothed by 0.1 eV, has peaks of 1.4 at 3.1 eV and 3.2 at 5.5 eV.", "The mean index rises by 0.1242 from 656 to 486 nm, for an Abbe number of 9.2, which doesn't count, since the crystal absorbs at or near those wavelengths.", "Sunlight (AM1.5G) offers 16.7 mA/cm² above the band gap of 1.91 eV, of which a film 500 nm thick on a mirror, with no reflection at its front, absorbs 9.7 by direct transitions. With only the radiative loss of a perfect absorber with that gap, a film's efficiency would be 14.3%. That is as uncertain as the absorption near the edge.", "The shift exceeds the gap that it corrects, so the strength of the absorption near the edge is uncertain. Where that absorption is strong, the index is uncertain too, even at long wavelengths. In a magnet one shift for all transitions is crude, and those within an ion's own shell, which colour many such crystals, are missing. If p, d or f levels of Hg form a band edge, spin–orbit coupling mixes them, which can brighten a weak or forbidden transition, though not one that parity forbids, and can shrink the spread between polarisations.", "The remaining notes are on the crystal's structure and ground state.", "The crystal's relaxation moved far from the starting structure.", "The magnetic order is undecided, since the lowest states are too close to rank with confidence.", "The gap depends on the order: in r²SCAN+U+rVV10 and on the same k-points, another state, with opposed spins and no net moment, has a gap that is 0.21 eV wider."]}, "run_times": {"this_property": ["HSE06 single point with band energies (12 atoms, 24 k-points, bands at 6 k-points, spin-polarised): 58 s on 16 vCPUs (Intel Xeon).", "r²SCAN+U+rVV10 single point with independent-particle optics (12 atoms, 144 k-points, 72-point k-mesh for the optics, 121 bands, k·p interpolation between the k-points, spin-polarised): 82 s on 16 vCPUs (Intel Xeon).", "r²SCAN+U+rVV10 single point with independent-particle optics (12 atoms, 144 k-points, 1 k-point for the optics, 24 empty bands, spin-polarised): 34 s on 16 vCPUs (AMD EPYC).", "Together these used 46 vCPU-minutes."]}}